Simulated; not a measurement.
{"formula": "RhAs2", "space_group": "P2_1/c", "property": "shifts of the vibrations at Γ with pressure", "method": {"name": "harmonic modes at Γ, from force constants by perturbation theory in r²SCAN, in cells with 2% less and more volume, with the shape and atoms relaxed", "program": "Our DFT code, with our own scripts for the modes and their slopes", "known_error": "In our tests on 14 insulators without moments, half of 62 measured slopes, all under 10 cm⁻¹ per GPa, were met within 0.4, and nine in ten within 1.1."}, "notes": ["A Grüneisen parameter is −d ln ν/d ln V, and a slope is that times the frequency over the bulk modulus, both at zero pressure and 0 K.", "In our tests, two codes' Grüneisen parameters differed by up to 0.15 for lines above 170 cm⁻¹, and mostly by up to 0.4 for those from 90 to 150, and none under 90 was compared. For a line near 90 cm⁻¹ that pressure softens fast, they were −5.9 and −4.4.", "Polar modes are taken at their transverse frequencies.", "The cell's angles change too, so the axes' changes needn't add up to the volume's."], "caution": "The crystal's structure or ground state is in some doubt; see the notes after the results.", "structure": {"cell": {"a": 6.092, "b": 6.106, "c": 6.178, "beta": 114.17}, "sites": [["Rh", "4e", 0.2278, 0.0009, 0.2114], ["As", "4e", 0.1614, 0.1291, 0.8182], ["As", "4e", 0.3434, 0.6274, 0.1311]], "relaxed_in": "r²SCAN", "starting_structure": "a calculated one from the Materials Project"}, "values": {"highest_mode_slope_cm-1_per_GPa": 3.0, "highest_mode_gruneisen_parameter": 1.47, "least_gruneisen_parameter_of_modes_from_50_cm-1": 0.4, "modes": [{"frequency_cm-1": 103, "symmetry": "Bg", "allowed_in": "Raman", "gruneisen_parameter": 0.4, "slope_cm-1_per_GPa": 0.3, "kinetic_energy_and_motion": "As 74%, Rh 26%"}, {"frequency_cm-1": 104, "symmetry": "Ag", "allowed_in": "Raman", "gruneisen_parameter": 0.5, "slope_cm-1_per_GPa": 0.3, "kinetic_energy_and_motion": "As 76%, Rh 24%"}, {"frequency_cm-1": 132, "symmetry": "Bg", "allowed_in": "Raman", "gruneisen_parameter": 0.5, "slope_cm-1_per_GPa": 0.5, "kinetic_energy_and_motion": "As 59%, Rh 41%"}, {"frequency_cm-1": 134, "symmetry": "Au", "allowed_in": "infrared", "gruneisen_parameter": 0.5, "slope_cm-1_per_GPa": 0.5, "kinetic_energy_and_motion": "As 61%, Rh 39%"}, {"frequency_cm-1": 135, "symmetry": "Ag", "allowed_in": "Raman", "gruneisen_parameter": 0.5, "slope_cm-1_per_GPa": 0.5, "kinetic_energy_and_motion": "As 60%, Rh 40%"}, {"frequency_cm-1": 139, "symmetry": "Au", "allowed_in": "infrared", "gruneisen_parameter": 0.8, "slope_cm-1_per_GPa": 0.8, "kinetic_energy_and_motion": "As 75%, Rh 25%"}, {"frequency_cm-1": 166, "symmetry": "Ag", "allowed_in": "Raman", "gruneisen_parameter": 1.0, "slope_cm-1_per_GPa": 1.2, "kinetic_energy_and_motion": "As 99%"}, {"frequency_cm-1": 178, "symmetry": "Bg", "allowed_in": "Raman", "gruneisen_parameter": 1.1, "slope_cm-1_per_GPa": 1.3, "kinetic_energy_and_motion": "As 97%"}, {"frequency_cm-1": 179, "symmetry": "Bu", "allowed_in": "infrared", "gruneisen_parameter": 0.54, "slope_cm-1_per_GPa": 0.7, "kinetic_energy_and_motion": "As 74%, Rh 26%"}, {"frequency_cm-1": 185, "symmetry": "Ag", "allowed_in": "Raman", "gruneisen_parameter": 0.81, "slope_cm-1_per_GPa": 1.0, "kinetic_energy_and_motion": "As 68%, Rh 32%"}, {"frequency_cm-1": 187, "symmetry": "Au", "allowed_in": "infrared", "gruneisen_parameter": 1.4, "slope_cm-1_per_GPa": 1.8, "kinetic_energy_and_motion": "As 65%, Rh 35%"}, {"frequency_cm-1": 188, "symmetry": "Bg", "allowed_in": "Raman", "gruneisen_parameter": 0.7, "slope_cm-1_per_GPa": 0.9, "kinetic_energy_and_motion": "As 73%, Rh 27%"}, {"frequency_cm-1": 207, "symmetry": "Bu", "allowed_in": "infrared", "gruneisen_parameter": 1.93, "slope_cm-1_per_GPa": 2.8, "kinetic_energy_and_motion": "Rh 75%, As 25%; stretches Rh–As"}, {"frequency_cm-1": 209, "symmetry": "Au", "allowed_in": "infrared", "gruneisen_parameter": 1.94, "slope_cm-1_per_GPa": 2.8, "kinetic_energy_and_motion": "Rh 61%, As 39%; stretches Rh–As"}, {"frequency_cm-1": 210, "symmetry": "Bu", "allowed_in": "infrared", "gruneisen_parameter": 1.56, "slope_cm-1_per_GPa": 2.2, "kinetic_energy_and_motion": "As 94%"}, {"frequency_cm-1": 218, "symmetry": "Ag", "allowed_in": "Raman", "gruneisen_parameter": 2.06, "slope_cm-1_per_GPa": 3.1, "kinetic_energy_and_motion": "Rh 79%, As 21%; stretches Rh–As"}, {"frequency_cm-1": 222, "symmetry": "Au", "allowed_in": "infrared", "gruneisen_parameter": 1.7, "slope_cm-1_per_GPa": 2.6, "kinetic_energy_and_motion": "As 61%, Rh 39%; stretches Rh–As"}, {"frequency_cm-1": 223, "symmetry": "Bg", "allowed_in": "Raman", "gruneisen_parameter": 2.03, "slope_cm-1_per_GPa": 3.1, "kinetic_energy_and_motion": "Rh 81%, As 19%; stretches Rh–As"}, {"frequency_cm-1": 223, "symmetry": "Bu", "allowed_in": "infrared", "gruneisen_parameter": 1.73, "slope_cm-1_per_GPa": 2.6, "kinetic_energy_and_motion": "As 70%, Rh 30%; stretches Rh–As"}, {"frequency_cm-1": 230, "symmetry": "Ag", "allowed_in": "Raman", "gruneisen_parameter": 1.81, "slope_cm-1_per_GPa": 2.9, "kinetic_energy_and_motion": "As 77%, Rh 23%; stretches Rh–As"}, {"frequency_cm-1": 236, "symmetry": "Bu", "allowed_in": "infrared", "gruneisen_parameter": 1.74, "slope_cm-1_per_GPa": 2.8, "kinetic_energy_and_motion": "Rh 53%, As 47%; stretches Rh–As"}, {"frequency_cm-1": 238, "symmetry": "Bg", "allowed_in": "Raman", "gruneisen_parameter": 2.0, "slope_cm-1_per_GPa": 3.2, "kinetic_energy_and_motion": "Rh 59%, As 41%; stretches Rh–As"}, {"frequency_cm-1": 240, "symmetry": "Ag", "allowed_in": "Raman", "gruneisen_parameter": 1.89, "slope_cm-1_per_GPa": 3.1, "kinetic_energy_and_motion": "Rh 51%, As 49%; stretches Rh–As"}, {"frequency_cm-1": 241, "symmetry": "Au", "allowed_in": "infrared", "gruneisen_parameter": 1.68, "slope_cm-1_per_GPa": 2.8, "kinetic_energy_and_motion": "As 80%, Rh 20%; stretches Rh–As"}, {"frequency_cm-1": 251, "symmetry": "Bg", "allowed_in": "Raman", "gruneisen_parameter": 2.32, "slope_cm-1_per_GPa": 4.0, "kinetic_energy_and_motion": "Rh 54%, As 46%; stretches Rh–As"}, {"frequency_cm-1": 254, "symmetry": "Ag", "allowed_in": "Raman", "gruneisen_parameter": 1.6, "slope_cm-1_per_GPa": 2.8, "kinetic_energy_and_motion": "As 92%; stretches As–As"}, {"frequency_cm-1": 254, "symmetry": "Bu", "allowed_in": "infrared", "gruneisen_parameter": 1.55, "slope_cm-1_per_GPa": 2.7, "kinetic_energy_and_motion": "As 98%; stretches As–As"}, {"frequency_cm-1": 255, "symmetry": "Au", "allowed_in": "infrared", "gruneisen_parameter": 1.56, "slope_cm-1_per_GPa": 2.7, "kinetic_energy_and_motion": "As 95%; stretches As–As"}, {"frequency_cm-1": 272, "symmetry": "Bg", "allowed_in": "Raman", "gruneisen_parameter": 1.56, "slope_cm-1_per_GPa": 2.9, "kinetic_energy_and_motion": "As 99%; stretches As–As"}, {"frequency_cm-1": 274, "symmetry": "Ag", "allowed_in": "Raman", "gruneisen_parameter": 1.99, "slope_cm-1_per_GPa": 3.8, "kinetic_energy_and_motion": "As 59%, Rh 41%; stretches Rh–As"}, {"frequency_cm-1": 284, "symmetry": "Bu", "allowed_in": "infrared", "gruneisen_parameter": 1.68, "slope_cm-1_per_GPa": 3.3, "kinetic_energy_and_motion": "As 73%, Rh 27%; stretches Rh–As"}, {"frequency_cm-1": 289, "symmetry": "Au", "allowed_in": "infrared", "gruneisen_parameter": 1.73, "slope_cm-1_per_GPa": 3.4, "kinetic_energy_and_motion": "As 65%, Rh 35%; stretches Rh–As"}, {"frequency_cm-1": 295, "symmetry": "Bg", "allowed_in": "Raman", "gruneisen_parameter": 1.47, "slope_cm-1_per_GPa": 3.0, "kinetic_energy_and_motion": "As 92%; stretches Rh–As"}], "bulk_modulus_GPa": 146, "percent_change_of_axes_for_1_percent_of_volume": {"a": 0.33, "b": 0.29, "c": 0.3}}, "ground_state": {"method": "r²SCAN", "program": "our DFT code", "energy_above_hull_meV_per_atom": 0, "magnetic_order": "none"}, "notes_on_the_results": {"notes": ["A separate calculation of its harmonic spectrum, by frozen waves, found no imaginary mode at its own wavevectors.", "The remaining notes are on the crystal's structure and ground state.", "An estimate puts this formula's other structure higher. It rests on a stored DFT result in ABINIT's r²SCAN, shifted by a fit to the scale of our DFT code's r²SCAN. Only the shift depends on a structure that a learned potential relaxed.", "In r²SCAN, a gap as narrow as this crystal's is often half the real one, or less."]}, "run_times": {"this_property": ["Our DFT code, r²SCAN relaxation in a fixed cell, 7 runs (12 atoms, 180 k-points): from 13 s to 69 s (both of those: 3 steps) on 16 vCPUs, summing to 2.9 min.", "Our DFT code, r²SCAN DFPT Γ-point phonons with their ground state, 3 runs (12 atoms, 180 k-points): 85 s to 1.8 min each on 16 vCPUs (Intel Xeon), summing to 4.9 min.", "Together these used 2.1 vCPU-hours."]}}